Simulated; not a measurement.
{"formula": "Pd", "space_group": "Fm-3m", "property": "relaxed structure and ground state", "method": {"name": "vdW-DF-cx", "program": "VASP 6.6.1", "in_general": "The crystal is relaxed with density functional theory in VASP, a plane-wave PAW code, using vdW-DF-cx, a nonlocal van der Waals functional, with spin. DFT starts from a learned potential's guess (PET-MAD or PET-OMat) where that lies near the starting structure, and from the starting structure too where the guess goes far. A few collinear magnetic orders are tried wherever a moment survives, and the relaxation keeps the starting symmetry unless such an order lowers it. All this is at 0 K, for perfectly ordered crystals, without zero-point energy, spin–orbit coupling or a Hubbard U. VASP gives the energies, forces and stresses, and our own optimiser moves the atoms and the cell, with the stress corrected for the finite cutoff."}, "caution": "Some of these results are doubtful; see the notes after them.", "structure": {"cell": {"a": 3.885}, "sites": [["Pd", "4a", 0, 0, 0]], "relaxed_in": "vdW-DF-cx", "starting_structure": "a measured one from the Crystallography Open Database", "before_relaxation": {"space_group": "Fm-3m", "cell": {"a": 3.893}, "sites": [["Pd", "4a", 0, 0, 0]]}}, "values": {"volume_Å3_per_atom": 14.66, "density_g_per_cm3": 12.05, "formation_energy_eV_per_atom": 0.0, "band_gap_eV": 0.0, "magnetic_order": "ferromagnetic", "net_spin_moment_μB_per_formula_unit": 0.09, "largest_atomic_spin_moment_μB": 0.09}, "measured": ["Measured at an unlisted temperature: a = 3.890 Å (Wyckoff, Crystal Structures, volume 1, 1963; COD 9008478). The relaxed volume is 0.4% smaller.", "The calculation began from the structure of COD 9009820 (Ellner, Journal of the Less Common Metals, 1981, doi:10.1016/0022-5088(81)90140-5)."], "notes_on_the_results": {"notes": ["Relaxed Pd: space group Fm-3m, 1 atom in the primitive cell, 14.66 Å³ per atom, 12.05 g/cm³", "Neighbours: Pd has 12 Pd at 2.75 Å [cuboctahedron].", "Formation energy: 0.000 eV per atom, from fcc Pd (space group Fm-3m).", "Magnetism: undecided, since the lowest states are too close to rank with confidence. The results here are for one of them, which is ferromagnetic, with a net moment of 0.09 μB per formula unit (μ₀M = 0.071 T). The moments within atomic spheres, whose radii are about 0.4 of each atom's shortest bond and so grow with it, are Pd 0.09 μB. DFT often gives a metal weak moments that the real one lacks, so these may not be real.", "This is the lowest state found from four collinear starts. On the structure relaxed from parallel spins, rougher runs with fewer k-points give the states these energies in meV per Pd: parallel (0.4 μB on Pd), −4.1; no moments, 0. With each relaxed and with the full k-points, the best other state lies 0.1 meV per Pd higher.", "Band gap (vdW-DF-cx): none, so it is a metal. The density of states at the Fermi level, averaged over about 0.1 eV, is 2.43 per eV per atom. Its spin polarisation is 10%, in favour of the minority spin."]}, "run_times": {"this_calculation": ["VASP, vdW-DF-cx single point, 5 runs (light settings): from 6 s (1 atom, 14×14×14 k-mesh) to 28 s (2 atoms, 1,372 k-points, spin-polarised) on 16 vCPUs, summing to 93 s.", "The learned potential PET-OMat, finite-difference Hessian to precondition DFT's relaxation, 5 runs (1 atom): 6 to 8 s each on 4 vCPUs (AMD EPYC), summing to 36 s.", "VASP, vdW-DF-cx relaxation, 5 runs (1 atom, 3 steps): from 22 s (15×15×15 k-mesh, spin-polarised) to 73 s (19×19×19 k-mesh, spin-polarised) on 16 vCPUs, summing to 3.5 min.", "VASP, vdW-DF-cx single point with band energies (1 atom, 19×19×19 k-mesh, bands at 232 k-points, spin-polarised): 23 s on 16 vCPUs (AMD EPYC).", "Together these used 89 vCPU-minutes."]}}